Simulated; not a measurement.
{"formula": "LuVO4", "space_group": "I4_1/a", "property": "phonon spectrum", "method": {"name": "harmonic phonons by finite displacements in r²SCAN", "program": "The DFT code for the forces and phonopy 4.13 for the interpolation, with our own scripts for the force constants and sums", "known_error": "In our tests of r²SCAN on insulators without moments, the highest optical frequency at Γ, without any longitudinal shift, was typically 1.3% from the measured one (91 crystals) and the entropy at 298 K 1.2% (62), with nine in ten within about 6 and 4%, but one soft polar mode was 30% too low."}, "notes": ["The force constants are from frozen waves at 10 distinct wavevectors, on a superlattice that is at least 14 Å across.", "The LO–TO splitting is from Born charges and ε∞ found by perturbation theory with r²SCAN.", "The optical frequencies at Γ are without the shift of the longitudinal modes.", "The sums over the modes are given whether or not the crystal survives to each temperature, and leave out anharmonicity and thermal expansion.", "An instability between the calculated wavevectors could be missed, as could a weak one to a uniform strain.", "The Debye temperature is that of a Debye spectrum with the same mean frequency, and can lie far from the usual one, which rests on the sound waves.", "The dispersion's lines are in the reciprocal axes of the conventional cell, and run from Γ up to the wave that doubles the primitive cell. At ζ = 0 the longitudinal modes have their shift for that direction.", "Wavevectors q are in the reciprocal axes of the conventional cell.", "The remaining notes are on the crystal's structure and ground state.", "A real form can lie above another if it is made at high pressure or temperature. DFT can also misrank two forms, as r²SCAN puts rutile above anatase, and hcp Co above bcc.", "In our tests on thirteen oxides of pentavalent V, the gap in r²SCAN was from 13% narrower than the measured one to 30% wider, and more often wider."], "values": {"has_imaginary_modes": false, "highest_frequency_cm-1": 917, "optical_frequencies_at_gamma_cm-1": [114, 114, 134, 167, 167, 171, 190, 214, 214, 224, 224, 258, 265, 325, 336, 336, 350, 363, 363, 376, 437, 449, 449, 493, 512, 732, 744, 744, 764, 764, 819, 826, 843], "highest_longitudinal_frequency_at_gamma_cm-1": 915, "frequencies_at_zone_boundary_cm-1": {"q = (0, 0, 1)": [74, 74, 90, 90, 134, 134, 170, 170, 170, 170, 178, 178, 231, 231, 273, 273, 297, 297, 370, 370, 402, 402, 416, 416, 449, 449, 486, 486, 732, 732, 776, 776, 831, 831, 853, 853], "q = (1/2, 0, 1/2)": [84, 95, 106, 118, 125, 151, 156, 164, 182, 192, 209, 224, 243, 250, 263, 279, 286, 327, 330, 350, 387, 402, 403, 410, 446, 465, 470, 484, 724, 731, 759, 771, 810, 834, 843, 911], "q = (1/2, 1/2, 0)": [93, 93, 103, 103, 125, 125, 175, 175, 212, 212, 224, 224, 234, 234, 259, 259, 314, 314, 339, 339, 382, 382, 428, 428, 433, 433, 479, 479, 742, 742, 765, 765, 834, 834, 852, 852]}, "dispersion_cm-1": {"(ζ, 0, 0)": {"ζ = 0": [0, 0, 0, 114, 114, 134, 167, 171, 190, 205, 214, 214, 224, 258, 258, 265, 325, 336, 336, 350, 363, 376, 392, 437, 449, 449, 493, 512, 732, 744, 764, 764, 819, 826, 843, 915], "ζ = 1/2": [86, 88, 112, 116, 120, 151, 163, 166, 177, 188, 218, 232, 233, 239, 263, 283, 287, 316, 339, 359, 374, 405, 408, 418, 441, 458, 472, 482, 719, 733, 760, 777, 808, 833, 845, 911], "ζ = 1": [74, 74, 90, 90, 134, 134, 170, 170, 170, 170, 178, 178, 231, 231, 273, 273, 297, 297, 370, 370, 402, 402, 416, 416, 449, 449, 486, 486, 732, 732, 776, 776, 831, 831, 853, 853]}, "(ζ, ζ, 0)": {"ζ = 0": [0, 0, 0, 114, 114, 134, 167, 171, 190, 205, 214, 214, 224, 258, 258, 265, 325, 336, 336, 350, 363, 376, 392, 437, 449, 449, 493, 512, 732, 744, 764, 764, 819, 826, 843, 915], "ζ = 1/4": [65, 71, 110, 116, 122, 128, 170, 178, 191, 193, 212, 227, 240, 258, 266, 275, 287, 323, 335, 348, 361, 383, 420, 428, 432, 458, 468, 498, 744, 752, 752, 779, 790, 839, 840, 905], "ζ = 1/2": [93, 93, 103, 103, 125, 125, 175, 175, 212, 212, 224, 224, 234, 234, 259, 259, 314, 314, 339, 339, 382, 382, 428, 428, 433, 433, 479, 479, 742, 742, 765, 765, 834, 834, 852, 852]}, "(0, 0, ζ)": {"ζ = 0": [0, 0, 0, 114, 114, 134, 167, 167, 190, 193, 214, 214, 224, 224, 258, 317, 325, 336, 336, 350, 363, 363, 376, 437, 449, 449, 507, 512, 744, 744, 764, 764, 819, 826, 843, 871], "ζ = 1/2": [44, 44, 83, 106, 106, 138, 168, 168, 179, 183, 194, 194, 232, 232, 258, 305, 309, 309, 336, 376, 385, 388, 388, 430, 449, 449, 498, 500, 737, 737, 771, 771, 822, 836, 840, 867], "ζ = 1": [74, 74, 90, 90, 134, 134, 170, 170, 170, 170, 178, 178, 231, 231, 273, 273, 297, 297, 370, 370, 402, 402, 416, 416, 449, 449, 486, 486, 732, 732, 776, 776, 831, 831, 853, 853]}}, "density_of_states": {"bin_width_cm-1": 50, "percent_of_modes": [0, 6, 10, 11, 10, 8, 7, 7, 9, 8, 0, 0, 0, 0, 5, 6, 8, 2, 1]}, "mean_frequency_cm-1": 388, "mean_frequency_by_element_cm-1": {"Lu": 124, "V": 405, "O": 449}, "debye_temperature_of_the_mean_frequency_K": 743, "widest_gap_cm-1": 204, "branch_groups": [{"branches": 28, "range_cm-1": [0, 512], "kinetic_energy_percent": {"O": 64, "Lu": 21, "V": 15}}, {"branches": 8, "range_cm-1": [716, 917], "kinetic_energy_percent": {"O": 76, "V": 24}}], "zero_point_energy_meV_per_atom": 72.1, "vibrational_free_energy_meV_per_atom": {"50 K": 72, "100 K": 70, "200 K": 62, "298 K": 46, "600 K": -39, "1000 K": -204}, "vibrational_entropy_J_per_K_mol_atoms": {"50 K": 1.2, "100 K": 4.7, "200 K": 12.4, "298 K": 19.0, "600 K": 33.6, "1000 K": 45.6}, "isochoric_heat_capacity_J_per_K_mol_atoms": {"50 K": 2.8, "100 K": 7.8, "200 K": 14.6, "298 K": 18.4, "600 K": 22.7, "1000 K": 24.1}, "isochoric_specific_heat_at_298_K_J_per_g_K": 0.38, "mean_on_site_force_constant_N_per_m": {"Lu": 195, "V": 711, "O": 239}, "rms_displacement_along_one_axis_at_298_K_Å": {"Lu": 0.065, "V": 0.062, "O": 0.081}, "rms_displacement_along_one_axis_at_0_K_Å": {"Lu": 0.03, "V": 0.036, "O": 0.056}, "rms_displacement_by_axis_at_298_K_Å": {"Lu": {"c": 0.063, "perpendicular to c": 0.066}, "V": {"c": 0.069, "perpendicular to c": 0.058}, "O": {"c": 0.081, "perpendicular to c": 0.081}}}, "measured": ["Measured: highest zone-centre phonon 830 cm⁻¹ (Raman)."], "structure": {"origin_choice": 2, "cell": {"a": 4.97, "c": 10.992}, "sites": [["Lu", "4a", 0, 0.25, 0.125], ["V", "4b", 0, 0.25, 0.625], ["O", "16f", 0.1502, 0.006, 0.2938]], "relaxed_in": "r²SCAN", "starting_structure": "a calculated one from the Materials Project"}, "ground_state": {"method": "r²SCAN", "program": "dft", "energy_above_hull_meV_per_atom": 21, "magnetic_order": "none"}, "notes_on_the_results": {"notes": ["The zone's boundary is listed only where a wave doubles the cell. The softest mode there has 75% of its kinetic energy on Lu, 13% on V and 12% on O, and moves the atoms mostly perpendicular to c. Lu moves furthest.", "The remaining notes are on the crystal's structure and ground state.", "The crystal lies 21 meV per atom above another structure of this formula, a measured one (COD 9013518) in space group I4_1/amd."]}, "run_times": {"this_property": ["r²SCAN single point, 11 runs (12 atoms, 128 k-points): 12 to 30 s each on 4 vCPUs, summing to 4.4 min.", "r²SCAN single point, 5 runs (24 atoms, 64 k-points): 12 to 16 s each on 16 vCPUs (AMD EPYC), summing to 72 s.", "r²SCAN single point, 82 runs: from 10 s (24 atoms, 64 k-points) to 35 s (48 atoms, 32 k-points) on 16 vCPUs (AMD EPYC), summing to 32 min.", "r²SCAN DFPT permittivity and Born charges with their ground state (12 atoms, 128 k-points, further k-points of its own for the field's response): 4 s on 16 vCPUs (AMD EPYC).", "phonopy, phonon spectrum and thermal properties from given force constants (12 atoms): 7 s on 4 vCPUs (AMD EPYC).", "phonopy, phonon density of states from given force constants (12 atoms): 3 s on 4 vCPUs (AMD EPYC).", "phonopy, phonon dispersion from given force constants (12 atoms): 1 s on 4 vCPUs (AMD EPYC).", "Together these used 9.3 vCPU-hours."]}}